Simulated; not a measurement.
{"material": "amorphous SiO₂/largely crystalline HfO₂ with an oxide layer of 50% V and 50% W", "family": "dipole layers between amorphous silica and largely crystalline hafnia", "design": {"dopant": "V", "codopant": "W", "share": 50}, "added_cations_1e14_per_cm2": {"V": 3.63, "W": 3.63}, "method": "Learned potentials made this structure. NEP89 quenched the two films, and PET-MAD relaxed them, and then, with every mass set to 25 u, melted the middle of the stack at 5000 K, held it at 3200 K for 4.5 ps, cooled it to 1400 K in 9 ps and then to 100 K, and relaxed it. r²SCAN at 500 eV (PAW, Γ point, dipole correction) then relaxed it for up to 12 steps, towards 0.12 eV/Å. Atoms tagged 0 stayed where the potentials put them, and those tagged 2 moved as one body. The undoped stacks' and crystalline oxides' values were calculated beforehand in the DFT code, with the same PAW files. A threshold shift is the vacuum step of a blank, which is the same stack with a layer of HfO₂, less this stack's. Each film's order is measured by the strongest Bragg peak of its outermost 12 cations, which is 1 in a perfect crystal. With only that many atoms, even a glass has a sizeable peak by chance. They are mostly atoms that are held during the melt, so either film can be less ordered nearer the layer. A cell counts only if a chain of bonds to oxygen joins the silica to the hafnia. By our own rule, a bond is within 1.25 times the sum of two covalent radii, or 3.1 Å for Ag, Cd, Hg, Tl, Pb, Bi and Po. This test wasn't applied to the blank's cells, or to those of the check against measurements.", "check_against_measurements": "This method missed its check: for six elements, differences between mean shifts were 0.32 V off, where 0.25 was allowed and predicting no change gives 0.44. That supports a large change's direction, and not its size. The other quantities are unchecked. No measured shift was compared for V. No measured shift was compared for W.", "limits": "There is no silicon channel, gate metal or fixed charge, and the layer was put at the interface by hand. The potentials have no explicit long-range electrostatics. PET-MAD's energies favour large dipoles more than r²SCAN's do, so it probably exaggerates differences between layers. The slab's free faces can set its gap. The melt's height is fixed by an assumed volume for each oxide, which the added thickness mostly repeats.", "zero_of_the_shifts": "The blank only adds HfO₂ to HfO₂, which should shift nothing, yet its vacuum step lies 0.26 ± 0.05 V from that of the stack with no layer, for an unknown cause. So the zero of these shifts is unsure by about that much, and those from the blank were mostly more negative than the measured ones. This layer's mean shift is negative from the blank and positive from the stack with no layer, so the calculation doesn't show which way it moves a threshold.", "threshold_shift_of_all_cells_V": {"mean": -0.227, "standard_error": 0.069, "cells": 107, "mean_from_the_stack_with_no_layer": 0.031}, "r2SCAN": {"vacuum_step_hafnia_less_silica_eV": -2.563, "slab_gap_eV": 0.905, "highest_filled_state_shares": {"Si": 0.04, "O": 0.96, "Hf": 0.0, "V": 0.0, "W": 0.0}, "lowest_empty_state_shares": {"Si": 0.0, "O": 0.25, "Hf": 0.03, "V": 0.71, "W": 0.0}, "threshold_shift_V": 1.403, "largest_force_left_eV_per_angstrom": 0.074, "dopants": {"V": {"effective_coordination_number": 3.96, "oxygen_bond_angstrom": 1.724, "share_of_its_oxygens_on_Si": 0.25, "share_of_its_oxygens_on_Hf": 0.69}, "W": {"effective_coordination_number": 4.76, "oxygen_bond_angstrom": 1.848, "share_of_its_oxygens_on_Si": 0.1, "share_of_its_oxygens_on_Hf": 0.7}}, "strongest_Bragg_peak_of_the_outermost": {"Hf": 0.95, "Si": 0.7}, "fewest_bonds_to_cut_to_part_the_films": 5, "Si_O_Si_bridges": 44, "oxygens_on_one_Si": 9, "O_O_bonds": 0}, "structure_from_the_learned_potentials": {"cell_angstrom": [10.5, 10.5, 31.0], "elements": "Si Si O O Si O Si O Si Si O O O O O O Si O O Si O O Si O O O O O Si O O O O Si O O Si Si O O Si O Si Si O O Si Si O O O O O O Si O O O O O O O Si O O Si O Si Si O O Si O O O O O O Hf O Hf O O O Hf O O O O O O O Hf O O Hf O O O Hf O Hf Hf Hf Hf O Hf O Hf Hf O Hf O O O O O Hf O O Hf Hf O O Hf Hf O O O O O O O O O Hf Hf O O O Hf O Hf Hf O V O W O O O V O O V O O W O O O O V O O O O W O W O O O O", "tags": "010100001110000111011110010011111110011000011100010101100011100111101110222111122111211111221222111121221221211221212112212121111211122211211112111111111111111111111111111111", "positions_angstrom": [[4.026, 0.804, 6.254], [8.96, 4.399, 10.663], [7.85, 9.579, 5.408], [6.418, 7.539, 9.917], [6.425, 9.243, 6.166], [7.815, 1.216, 8.622], [9.622, 6.257, 6.083], [5.628, 2.714, 8.901], [3.221, 9.577, 11.338], [2.567, 2.011, 10.754], [1.601, 6.46, 9.021], [0.784, 2.546, 5.563], [5.471, 4.987, 5.614], [0.204, 5.222, 5.383], [9.85, 6.064, 7.702], [4.145, 7.305, 8.495], [6.976, 2.159, 9.591], [1.25, 1.748, 11.77], [6.724, 6.075, 7.675], [5.585, 6.582, 8.868], [10.38, 4.516, 9.897], [3.462, 3.371, 10.259], [9.196, 4.292, 13.867], [9.876, 7.841, 5.736], [8.093, 5.905, 5.574], [4.777, 9.761, 11.757], [2.8, 4.302, 5.502], [1.184, 4.244, 7.576], [7.39, 6.869, 11.032], [6.308, 1.382, 10.894], [3.031, 0.368, 10.298], [1.744, 1.975, 9.314], [5.879, 3.699, 12.221], [4.553, 3.914, 9.212], [5.265, 5.252, 9.788], [3.598, 0.368, 7.788], [8.024, 10.09, 8.532], [2.626, 7.774, 9.135], [3.012, 8.108, 10.72], [4.524, 2.376, 6.098], [1.084, 0.961, 5.866], [5.212, 10.276, 5.782], [9.383, 9.387, 5.978], [8.598, 9.4, 11.602], [0.993, 9.756, 17.364], [5.827, 1.063, 13.508], [1.238, 4.073, 5.964], [2.177, 0.593, 8.576], [4.113, 4.438, 7.755], [8.654, 0.408, 15.217], [6.049, 7.687, 5.767], [2.094, 9.857, 12.493], [2.629, 0.649, 5.386], [8.279, 9.71, 10.059], [5.809, 9.971, 12.98], [6.734, 9.429, 7.768], [9.28, 9.691, 7.583], [1.032, 0.646, 7.454], [8.087, 3.155, 10.165], [10.35, 1.797, 16.546], [1.987, 9.186, 8.668], [10.432, 10.447, 5.285], [4.257, 4.004, 6.198], [6.342, 0.981, 16.864], [8.13, 5.695, 10.251], [0.833, 0.397, 12.578], [9.967, 10.146, 12.035], [0.467, 5.274, 8.596], [9.891, 1.468, 15.031], [8.589, 7.779, 11.655], [0.537, 0.782, 14.132], [6.55, 6.152, 6.081], [5.54, 9.666, 24.903], [8.005, 8.247, 23.561], [2.99, 9.79, 25.016], [5.624, 9.251, 18.771], [2.77, 0.608, 19.221], [0.381, 1.106, 23.093], [9.111, 7.947, 21.058], [0.013, 9.818, 25.059], [9.841, 1.243, 24.706], [8.421, 2.425, 18.603], [0.146, 8.051, 22.893], [10.392, 4.078, 19.579], [9.608, 4.581, 24.574], [1.627, 3.301, 17.69], [2.807, 2.538, 21.26], [6.499, 3.864, 17.471], [5.497, 4.102, 14.675], [0.178, 4.518, 22.848], [3.101, 6.447, 24.944], [8.029, 4.395, 23.39], [0.776, 9.926, 19.436], [0.605, 2.906, 24.853], [8.474, 6.273, 25.034], [6.761, 9.851, 23.333], [5.148, 9.107, 14.118], [9.635, 9.945, 20.78], [5.295, 5.058, 22.775], [8.39, 0.978, 20.207], [5.569, 1.191, 23.098], [5.642, 8.62, 20.675], [4.244, 8.13, 24.455], [1.934, 2.902, 23.327], [9.727, 5.954, 16.03], [2.757, 8.156, 23.04], [1.646, 9.853, 23.41], [10.102, 6.176, 20.859], [4.296, 0.943, 24.707], [4.686, 0.445, 18.144], [10.344, 7.886, 15.898], [9.666, 7.922, 24.611], [0.414, 6.333, 24.915], [5.505, 8.212, 22.737], [2.835, 4.695, 23.1], [10.429, 1.231, 19.215], [5.822, 1.634, 25.715], [3.956, 5.248, 21.052], [7.992, 6.433, 16.995], [8.692, 2.853, 25.415], [6.97, 6.222, 23.517], [9.016, 4.487, 21.326], [8.08, 0.763, 23.985], [4.164, 2.313, 17.598], [4.364, 4.83, 24.609], [6.323, 5.329, 16.106], [7.151, 9.957, 21.328], [7.371, 4.354, 20.06], [2.192, 6.31, 21.303], [3.52, 2.907, 24.778], [2.661, 7.802, 15.743], [4.834, 6.819, 20.462], [4.028, 9.897, 16.71], [5.593, 6.659, 24.891], [2.774, 1.038, 23.186], [1.728, 6.357, 23.346], [4.668, 8.266, 15.772], [7.456, 7.814, 19.874], [6.052, 4.186, 25.395], [8.743, 2.441, 21.396], [1.085, 6.27, 19.543], [7.966, 6.324, 21.813], [7.155, 7.99, 17.922], [6.882, 2.7, 24.476], [3.9, 4.928, 16.761], [6.458, 3.337, 19.084], [1.775, 10.097, 21.283], [5.281, 5.278, 13.268], [10.335, 8.067, 19.392], [6.301, 1.635, 19.528], [6.788, 8.984, 16.096], [7.58, 10.456, 16.501], [6.463, 6.331, 12.258], [10.486, 5.099, 14.419], [3.045, 0.822, 20.945], [2.674, 4.957, 19.371], [3.702, 1.938, 12.13], [10.135, 2.896, 18.116], [9.234, 2.73, 14.276], [2.169, 7.887, 18.665], [5.385, 6.56, 14.678], [7.349, 9.766, 12.572], [5.38, 2.078, 12.189], [3.664, 5.39, 12.793], [4.472, 10.418, 20.995], [0.765, 6.208, 17.451], [9.074, 4.359, 12.272], [1.366, 8.044, 16.94], [8.044, 5.092, 14.787], [3.317, 3.845, 17.978], [8.265, 9.896, 17.982], [5.536, 6.991, 17.192], [9.553, 4.199, 17.045], [4.789, 3.949, 19.519]]}, "structure_after_r2SCAN": {"cell_angstrom": [10.5, 10.5, 31.0], "elements": "Si Si O O Si O Si O Si Si O O O O O O Si O O Si O O Si O O O O O Si O O O O Si O O Si Si O O Si O Si Si O O Si Si O O O O O O Si O O O O O O O Si O O Si O Si Si O O Si O O O O O O Hf O Hf O O O Hf O O O O O O O Hf O O Hf O O O Hf O Hf Hf Hf Hf O Hf O Hf Hf O Hf O O O O O Hf O O Hf Hf O O Hf Hf O O O O O O O O O Hf Hf O O O Hf O Hf Hf O V O W O O O V O O V O O W O O O O V O O O O W O W O O O O", "tags": "010100001110000111011110010011111110011000011100010101100011100111101110222111122111211111221222111121221221211221212112212121111211122211211112111111111111111111111111111111", "positions_angstrom": [[4.026, 0.804, 6.254], [9.057, 4.309, 10.787], [7.85, 9.579, 5.408], [6.485, 7.473, 9.943], [6.425, 9.243, 6.166], [7.815, 1.216, 8.622], [9.622, 6.257, 6.083], [5.628, 2.714, 8.901], [3.481, 9.491, 11.47], [2.763, 1.883, 10.907], [1.614, 6.51, 9.03], [0.784, 2.546, 5.563], [5.471, 4.987, 5.614], [0.204, 5.222, 5.383], [9.85, 6.064, 7.702], [4.182, 7.316, 8.48], [6.988, 2.168, 9.61], [1.494, 1.61, 11.984], [6.724, 6.075, 7.675], [5.605, 6.566, 8.883], [10.405, 4.516, 9.908], [3.488, 3.285, 10.264], [9.757, 4.112, 13.956], [9.876, 7.841, 5.736], [8.093, 5.905, 5.574], [4.955, 9.509, 12.161], [2.8, 4.302, 5.502], [1.184, 4.244, 7.576], [7.418, 6.865, 11.119], [6.31, 1.428, 10.947], [3.461, 0.369, 10.576], [1.775, 1.759, 9.558], [6.093, 3.76, 12.37], [4.546, 3.9, 9.218], [5.251, 5.241, 9.8], [3.598, 0.368, 7.788], [8.024, 10.09, 8.532], [2.694, 7.802, 9.188], [3.253, 8.076, 10.728], [4.524, 2.376, 6.098], [1.084, 0.961, 5.866], [5.212, 10.276, 5.782], [9.383, 9.387, 5.978], [8.73, 9.422, 11.599], [1.685, 9.406, 17.662], [5.962, 1.077, 13.627], [1.238, 4.073, 5.964], [2.177, 0.593, 8.576], [4.113, 4.438, 7.755], [9.074, 0.385, 15.544], [6.049, 7.687, 5.767], [2.264, 9.647, 12.544], [2.629, 0.649, 5.386], [8.34, 9.73, 10.067], [6.084, 9.965, 13.215], [6.734, 9.429, 7.768], [9.28, 9.691, 7.583], [1.032, 0.646, 7.454], [8.14, 3.101, 10.248], [11.025, 1.519, 16.71], [2.048, 9.285, 8.864], [10.432, 10.447, 5.285], [4.257, 4.004, 6.198], [6.966, 0.658, 17.325], [8.156, 5.592, 10.528], [1.041, 0.203, 12.654], [10.156, 10.066, 12.028], [0.467, 5.274, 8.596], [10.407, 1.287, 15.224], [8.613, 7.806, 11.688], [0.842, 0.43, 14.256], [6.55, 6.152, 6.081], [6.314, 9.242, 25.228], [8.78, 7.823, 23.885], [3.765, 9.366, 25.341], [6.466, 8.881, 19.118], [3.386, 0.303, 19.578], [1.164, 0.693, 23.424], [9.853, 7.568, 21.368], [0.788, 9.393, 25.384], [10.616, 0.819, 25.031], [9.166, 2.101, 18.814], [0.926, 7.639, 23.231], [11.11, 3.714, 19.845], [10.383, 4.156, 24.898], [2.384, 2.892, 18.005], [3.552, 2.152, 21.606], [7.273, 3.634, 17.756], [6.162, 3.99, 14.899], [0.952, 4.115, 23.171], [3.876, 6.023, 25.269], [8.804, 3.971, 23.714], [1.498, 9.532, 19.733], [1.38, 2.482, 25.178], [9.249, 5.849, 25.359], [7.536, 9.427, 23.658], [5.803, 9.149, 14.543], [10.406, 9.574, 21.096], [6.069, 4.627, 23.106], [9.174, 0.609, 20.434], [6.344, 0.767, 23.422], [6.451, 8.179, 20.968], [5.019, 7.705, 24.78], [2.709, 2.478, 23.652], [10.501, 5.625, 16.201], [3.532, 7.732, 23.365], [2.421, 9.429, 23.735], [10.89, 5.82, 21.18], [5.071, 0.519, 25.032], [5.411, 0.076, 18.721], [11.195, 7.537, 16.082], [10.441, 7.498, 24.936], [1.189, 5.909, 25.24], [6.246, 7.833, 23.052], [3.61, 4.27, 23.424], [11.152, 0.858, 19.444], [6.597, 1.209, 26.04], [4.706, 4.827, 21.37], [8.823, 6.163, 17.213], [9.467, 2.429, 25.74], [7.745, 5.797, 23.842], [9.821, 4.106, 21.615], [8.855, 0.339, 24.31], [4.934, 1.933, 18.047], [5.139, 4.406, 24.934], [7.057, 5.099, 16.338], [7.933, 9.509, 21.652], [8.167, 4.015, 20.332], [2.951, 5.903, 21.626], [4.296, 2.483, 25.103], [3.504, 7.494, 16.119], [5.582, 6.402, 20.811], [4.732, 9.569, 17.268], [6.368, 6.235, 25.216], [3.549, 0.614, 23.511], [2.503, 5.933, 23.671], [5.478, 8.119, 16.134], [8.21, 7.361, 20.182], [6.828, 3.762, 25.72], [9.542, 2.065, 21.641], [1.846, 5.943, 19.84], [8.752, 5.914, 22.146], [8.005, 7.667, 18.218], [7.657, 2.276, 24.8], [4.66, 4.557, 17.095], [7.271, 3.014, 19.339], [2.545, 9.664, 21.611], [5.679, 5.227, 13.593], [10.986, 7.684, 19.658], [7.112, 1.319, 19.88], [7.576, 8.739, 16.453], [8.261, 10.251, 16.918], [6.474, 6.41, 12.377], [11.088, 4.894, 14.454], [3.753, 0.446, 21.272], [3.408, 4.584, 19.689], [3.888, 2.111, 12.303], [10.906, 2.563, 18.34], [9.851, 2.572, 14.439], [2.846, 7.622, 19.048], [6.137, 6.451, 15.003], [7.583, 9.912, 12.635], [5.551, 2.133, 12.329], [3.994, 5.334, 13.518], [5.251, 10.134, 21.113], [1.542, 5.905, 17.725], [9.384, 4.162, 12.386], [2.124, 7.718, 17.221], [8.72, 4.893, 15.018], [4.082, 3.477, 18.314], [9.014, 9.665, 18.388], [6.357, 6.727, 17.515], [10.385, 3.905, 17.282], [5.566, 3.615, 19.828]]}, "notes_on_the_results": {"note": "This is one small cell. Its step scatters from cell to cell by 0.6 to 1.2 V, depending on the layer, so only the mean of many is a prediction. A state's shares are as the DFT code divides it among the atoms, and another division would give other shares. In 26 of the 107 cells in the mean, cutting 3 bonds or fewer would part the two films. The other 81 have a mean shift of −0.27 ± 0.08 V."}, "run_times": ["melt and quench of 2 cells with the learned potential PET-MAD, 64 runs (174 atoms): 2,150 to 5,982 s each on 4 vCPUs (AMD EPYC, Intel Xeon).", "r²SCAN relaxation, 128 runs (174 atoms): 134 to 1,128 s each on 16 vCPUs (AMD EPYC, Intel Xeon).", "HSE06 single point (174 atoms): 727 s on 16 vCPUs (AMD EPYC)."]}